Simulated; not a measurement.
{"formula": "CaNi5Al7", "space_group": "Imm2", "property": "optical response and colour of a metal", "method": {"name": "r²SCAN", "program": "dft", "known_error": "In our tests on 21 metals, its reflectance near 633 nm missed the measured one by 4 percentage points in the median, but by 19 to 28 in copper, TiN and AuAl₂, and in an earlier test by 38 in VN."}, "notes": ["The spectrum is that of independent particles, without local fields or spin–orbit coupling. The free electrons' damping isn't calculated, but taken as 0.1 eV. The transitions between bands are smeared by 0.1 eV, and their lifetimes, which would smooth peaks and dips, are left out.", "A reflectance is a flat surface's at normal incidence, and the colour is that of its mirror reflection in daylight. They and ε are means over polarisations. The film is free-standing and has that mean ε, and the sunlight is AM1.5G. The sphere is far smaller than the wavelength, and a value for a range is a mean over photon energy.", "The lowest plasmon is taken as the first energy at which ε₁ rises through zero with an ε₂ under 2, or under 5 if that zero is sharp. The strongest peak of energy loss can lie far higher. Over 8 eV ε₁ often grazes zero, so the plasmon can be many eV wide, and another zero could have counted. Its energy hasn't been tested against measurement."], "values": {"unscreened_plasma_energy_of_free_electrons_eV": 3.41, "least_unscreened_plasma_energy_over_polarisations_eV": 3.06, "polarisation_of_plasmon_and_onset": "along c", "lowest_plasmon_eV": 16.36, "interband_onset_eV": null, "reflectance_percent": {"450 nm": 46, "550 nm": 48, "633 nm": 55, "650 nm": 57}, "permittivity_at_633_nm": {"ε1": -4.3, "ε2": 14}, "interband_ε2": {"0.5 eV": 112, "0.75 eV": 63, "1 eV": 41, "1.25 eV": 33, "1.5 eV": 23, "2 eV": 14, "3 eV": 15, "5 eV": 9.1}, "plasmonic_quality_−ε1/ε2_at_633_nm": 0.31, "colour_CIELAB": {"L*": 76, "a*": 4, "b*": 3, "C*": 5}, "sunlight_absorbed_by_an_opaque_piece_percent": 39, "daylight_through_a_10_nm_film_percent": 32, "width_of_hyperbolic_range_eV": 0.0, "absorption_of_a_small_sphere_in_water_um2_per_um3": {"400 to 700 nm": 17, "700 to 1350 nm": 4.9}, "mean_interband_ε2_from_800_to_2500_nm": 49}, "structure": {"cell": {"a": 4.963, "b": 8.595, "c": 8.432}, "sites": [["Ca", "2a", 0, 0, 0], ["Ni", "2b", 0, 0.5, 0.273], ["Ni", "8e", 0.2473, 0.2585, 0.7529], ["Al", "2a", 0, 0, 0.3495], ["Al", "2a", 0, 0, 0.6649], ["Al", "2b", 0, 0.5, 0.7319], ["Al", "4d", 0, 0.2911, 0.493], ["Al", "4d", 0, 0.3452, 0.0203]], "relaxed_in": "r²SCAN", "starting_structure": "a calculated one from the Alexandria database"}, "ground_state": {"method": "r²SCAN", "program": "dft", "energy_above_hull_meV_per_atom": 81, "magnetic_order": "none"}, "notes_on_the_results": {"notes": ["The free electrons' plasma energy is 3.41 eV (3.1 along a, 3.2 along b and 3.9 along c). The plasmon is given for light polarised along c, where the crystal conducts best. With the transitions between bands, the lowest plasmon lies at 16.36 eV, where that polarisation's ε₁ rises through zero and ε₂, with the free electrons' part, is 0.54.", "For light polarised along c, the ε₂ of the transitions between bands is already over 1 at 0.3 eV, the lowest energy that is looked at, so no onset is given. A clear window, in which it stays under 1 just above the plasmon, is looked for only where the plasmon lies under 5 eV.", "At 633 nm, by axis, ε is 0.52 + 13i along a, −5.0 + 13i along b and −8.5 + 15i along c. Depending on the polarisation, it reflects 46% along a, 56% along b and 63% along c, a contrast of 16 points by the unrounded values.", "The absorption of a small sphere of it in water has no strong, clear peak between 0.5 and 5 eV, but rises to 59 μm² per μm³ by 5 eV. The sphere's plasmon needs ε₁ near −3.5 and a small ε₂.", "From 1.92 eV to 3.80 eV, ε₁ is negative for one polarisation and positive for another. But to count as hyperbolic it has to be larger in size than ε₂ in both, and no such range is 0.05 eV wide. Within that stretch it comes nearest at 2.26 eV, where ε is 4.4 + 13i along a, −0.55 + 12i along b and −5.0 + 14i along c."]}, "run_times": {"this_property": ["r²SCAN single point with independent-particle optics (13 atoms, 375 k-points, 148 bands, k·p interpolation between the k-points): 5.7 min on 4 vCPUs (Intel Xeon)."]}}